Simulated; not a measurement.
{"formula": "SrMnPu2N4", "space_group": "Cmcm", "property": "refractive index and optical absorption", "method": {"name": "r²SCAN by independent particles, moved to HSE06's gap, without excitons, local fields, phonons or spin–orbit coupling", "program": "dft", "known_error": "We have no test on magnets, and in our tests on 54 other crystals with direct gaps over 1.2 eV, it missed the refractive index measured below the gap by 3% on average."}, "notes": ["Spin–orbit coupling, which is left out, splits a partly filled f shell, and may change the gap and this spectrum markedly.", "HSE06 can hold up moments and open a false gap in a compound that is really a metal, as many with one d electron or a mixed valence are.", "The onsets share the error of HSE06's gap. We have no test on such magnets, and in our tests on four magnetic dioxides of actinides HSE06 missed the measured gap by 0.3 eV on average.", "The remaining notes are on the crystal's structure and ground state.", "A partly filled 5f shell has several states in r²SCAN, and a calculation can end in one that is up to 0.1 eV per atom above the lowest, with another gap and another ranking of the magnetic orders.", "r²SCAN puts the filled 5f levels of plutonium too high and the empty ones too low, so the real gap may be much wider than r²SCAN's.", "r²SCAN can choose the wrong magnetic order, or give one to a crystal that really has none."], "caution": "Some of these results are doubtful; see the notes after them.", "structure": {"cell": {"a": 3.522, "b": 11.741, "c": 11.738}, "sites": [["Sr", "4c", 0, 0.0962, 0.25], ["Mn", "4c", 0, 0.8294, 0.25], ["Pu", "8f", 0, 0.3688, 0.0499], ["N", "4a", 0, 0, 0], ["N", "4c", 0, 0.4184, 0.25], ["N", "8f", 0, 0.2581, 0.6099]], "relaxed_in": "r²SCAN", "starting_structure": "a calculated one from the Alexandria database"}, "values": {"refractive_index_at_long_wavelengths": 3.47, "electronic_permittivity": 12.1, "refractive_index_at_589_nm": 3.53, "refractive_index_at_589_nm_by_polarisation": {"along a": 3.54, "along b": 3.53, "along c": 3.53}, "birefringence_at_long_wavelengths": 0.64, "birefringence_at_589_nm": 0.063, "abbe_number": null, "onset_of_direct_absorption_at_1_per_μm_eV": 1.35, "onset_above_band_gap_eV": 0.04, "onset_of_direct_absorption_at_10_per_μm_eV": 1.36, "direct_absorption_at_589_nm_per_μm": 34, "efficiency_of_an_ideal_solar_cell_0.5_μm_thick_by_direct_absorption_percent": 32.2}, "ground_state": {"method": "r²SCAN", "program": "dft", "energy_above_hull_meV_per_atom": 46, "magnetic_order": "antiferromagnetic"}, "notes_on_the_results": {"notes": ["Every transition is moved up by 0.92 eV, which makes the least direct gap 1.35 eV, as in HSE06. The band gap in HSE06 is 1.31 eV, and without phonons nothing is absorbed between the two.", "The transition across r²SCAN's least direct gap is weak: its Kane energy 2|p|²/m is 0.05 eV, as a mean over polarisations (0.04 along a, 0.11 along b and 0.02 along c). Several states lie at each end, and the Kane energy is summed over those at one end. No transition at that point up to 3.0 eV higher has a mean Kane energy of 1 eV. But absorption is strong just above that gap, so the transition across the least direct gap doesn't describe the edge.", "The polarisations' onsets lie close together: their spread, from where one reaches 1 per μm to where all do, is 0.01 eV.", "Up to 8 eV, the mean ε₂, smoothed by 0.1 eV, has a peak of 11 at 1.7 eV.", "Light of 589 nm lies above the direct gap, so the index there is the real part of a complex one, which we haven't tested and which can change fast with the wavelength. The mean index doesn't rise from 656 nm to 486, where it is 3.65 and 3.04, so it has no Abbe number.", "Sunlight (AM1.5G) offers 35.6 mA/cm² above the band gap of 1.31 eV, of which a film 500 nm thick on a mirror, with no reflection at its front, absorbs 34.5. With only the radiative loss of a perfect absorber with that gap, a film's efficiency would be 32.2%. That is as uncertain as the absorption near the edge.", "The shift exceeds the gap that it corrects, so the strength of the absorption near the edge is uncertain. Where that absorption is strong, the index is uncertain too, even at long wavelengths. In a magnet one shift for all transitions is crude, and those within an ion's own shell, which colour many such crystals, are missing. Its magnetic order, with its orbitals, has less symmetry than the given structure, and so adds to any difference between polarisations. Domains, or warmth, would average that part out. With Pu, spin–orbit coupling could lower the edge by anything from almost nothing to about 1.2 eV, and no value from this spectrum is corrected for that. If p, d or f levels of Pu form a band edge, spin–orbit coupling mixes them, which can brighten a weak or forbidden transition, though not one that parity forbids. r²SCAN misplaces the f levels of Pu, so the transitions from or to them are unreliable.", "The order of its spins splits polarisations that the given structure makes alike, so the spread of the onsets is unsure, and the birefringence may owe something to that order.", "The remaining notes are on the crystal's structure and ground state.", "The ground state's moments on plutonium are the spins alone, without the orbital moments that spin–orbit coupling brings. The real moments on plutonium, and their order, may be quite different, or they may vanish.", "In its magnetic order, a distortion shifts atoms by up to 0.03 Å, which is averaged out in the structure that is given.", "The ground state's band edges weren't searched for again with spin–orbit coupling, so its gap with that may be too wide."]}, "run_times": {"this_property": ["HSE06 single point with band energies, 2 runs (32 atoms, 18 k-points, bands at 10 k-points, spin-polarised): 85 to 93 min each on 16 vCPUs.", "PBEsol+U single point, with its SCF unconverged (32 atoms, 6 k-points, spin-polarised): 3.8 min on 4 vCPUs (Intel Xeon).", "PBEsol+U single point, 2 runs (32 atoms, 6 k-points, spin-polarised): 52 s to 9.9 min each on 4 vCPUs (Intel Xeon).", "PBEsol+U search for the lowest filling of the orbitals (32 atoms, 6 k-points, spin-polarised, light settings): 13 min on 4 vCPUs (Intel Xeon).", "r²SCAN single point with independent-particle optics, 2 runs (32 atoms, 90 k-points, spin-polarised): 2.9 min (1 k-point for the optics, 174 empty bands) and 2.5 h (237 empty bands, k·p interpolation between the k-points) on 16 vCPUs.", "Together these used 89 vCPU-hours."]}}